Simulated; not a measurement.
{"formula": "LiTlOsCl6", "space_group": "P-31c", "property": "band gap", "method": {"name": "HSE06, without phonons or spin–orbit coupling", "program": "dft", "known_error": "In our one test on a magnet of a 4d or 5d metal HSE06's gap was about 2 eV wider than the measured one, and in 44 magnetic insulators of 3d metals it missed by 0.7 eV on average."}, "notes": ["Spin–orbit coupling, which is left out, may narrow this gap.", "In our tests on 202 insulators with thallium, it took 0.15 eV off the gap in the median, and up to 1.0.", "HSE06's band edges were sought on its k-mesh, at points where the ground state's bands lie at or near their edges, and where its own levels pointed to a narrower gap. So a place that symmetry doesn't fix is usually taken from those bands, and is only rough.", "HSE06 with spin–orbit coupling isn't set up here for magnets.", "Coordinates of k are in the reciprocal axes of the conventional cell.", "The remaining notes are on the crystal's structure and ground state.", "The ground state's two gaps alone don't show whether spin–orbit coupling has inverted the bands.", "The magnetic orders were compared without spin–orbit coupling, which is strong on Os, and can change which is lowest.", "r²SCAN+rVV10 can choose the wrong magnetic order, or give one to a crystal that really has none."], "structure": {"cell": {"a": 6.339, "c": 13.547}, "sites": [["Li", "2c", "1/3", "2/3", 0.25], ["Tl", "2b", 0, 0, 0], ["Os", "2d", "2/3", "1/3", 0.25], ["Cl", "12i", 0.0208, 0.3811, 0.6494]], "relaxed_in": "r²SCAN+rVV10", "starting_structure": "a calculated one from the Alexandria database"}, "values": {"band_gap_eV": 1.6, "gap_type": "indirect, but nearly direct", "valence_top_at": "near k = (0.67, −0.33, 0.18)", "conduction_bottom_at": "L", "least_direct_gap_eV": 1.61, "least_direct_gap_at": "L", "band_gap_with_spin_orbit_eV": null}, "ground_state": {"method": "r²SCAN+rVV10", "program": "dft", "energy_above_hull_meV_per_atom": 58, "band_gap_eV": 0.47, "band_gap_with_spin_orbit_eV": 0.15, "magnetic_order": "antiferromagnetic"}, "run_times": {"this_property": ["HSE06 single point with band energies (18 atoms, 32 k-points, bands at 2 k-points, spin-polarised): 2.3 min on 16 vCPUs (Intel Xeon)."]}}